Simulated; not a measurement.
{"formula": "KCdCl3", "space_group": "Pnma", "property": "large polarons", "method": {"name": "r²SCAN+rVV10, by Fröhlich's model and Feynman's solution of it, from the band masses, the Born charges and the vibrations at Γ, with the response to a field in r²SCAN", "program": "dft", "known_error": "In our tests on six simple semiconductors and halides, the electrons' coupling lay within 20% of the value that follows from measurements in five (listed by Devreese, arXiv:cond-mat/0004497) and was half of it in CuCl (whose measured phonon we took from memory), and holes, edges of d or f bands and compounds of Pb, Bi or Po weren't tested."}, "notes": ["Masses are in electron masses, at the polar phonons' energy from each band edge, and α is the Fröhlich coupling. The model leaves out short-range forces, which can trap a carrier whatever its α.", "Here k is in the reciprocal vectors of the cell that is given.", "The remaining notes are on the crystal's structure and ground state.", "The gap of a halide in r²SCAN+rVV10 is typically 25 to 35% too narrow, by our tests."], "structure": {"cell": {"a": 8.687, "b": 3.985, "c": 14.473}, "sites": [["K", "4c", 0.0766, 0.25, 0.1771], ["Cd", "4c", 0.3282, 0.25, 0.9441], ["Cl", "4c", 0.2034, 0.25, 0.7873], ["Cl", "4c", 0.3372, 0.25, 0.5104], ["Cl", "4c", 0.4776, 0.25, 0.1043]], "relaxed_in": "r²SCAN+rVV10", "starting_structure": "a calculated one from the Materials Project"}, "values": {"electron_frohlich_coupling": 2.94, "electron_polaron_binding_meV": 77, "electron_polaron_mass_m_e": 0.8, "hole_frohlich_coupling": null, "hole_polaron_binding_meV": null, "hole_polaron_mass_m_e": null, "mean_longitudinal_polar_phonon_meV": 25}, "ground_state": {"method": "r²SCAN+rVV10", "program": "dft", "energy_above_hull_meV_per_atom": 0, "magnetic_order": "none"}, "notes_on_the_results": {"notes": ["ε∞ is 3.00 and ε₀ is 7.07, and 1/ε∞ − 1/ε₀, as a mean over directions, is 0.191. The longitudinal polar modes that screen most lie between 18 and 32 meV.", "Electrons, at Γ: the conductivity mass is 0.43, and α uses ⟨√m⟩² = 0.43. Summed over the polar modes, α is 2.94, and with a mean phonon of 25 meV the length √(ħ/2mω) is 18.8 Å. The polaron is bound by 77.3 meV, and its mass is 0.80.", "Holes, at a point near k = (0, 0.19, 0.5): the conductivity mass is 2.1, and α uses ⟨√m⟩² = 2.1, over 2 bands. Summed over the polar modes, α is 6.44, and with a mean phonon of 25 meV the length √(ħ/2mω) is 8.4 Å. The polaron is bound by 185 meV, and its mass is 33. With the band's anisotropy, the coupling adds to the polaron's mass, to first order, as α = 8.04 would in a round band. The bands' mixing, which is left out, would make the polaron heavier. By direction and band, the masses run from about 0.93 to 11 or more, so one mass stands for them only roughly. The polaron's binding and mass are unsure, since so strongly coupled a carrier may well trap itself and hop, which a large polaron's model doesn't describe. The conductivity mass and the polaron's mass are unsure, since they depend on how the band is interpolated and averaged between the calculated directions. None of these numbers for the holes counts as a value, since in r²SCAN+rVV10 another valley at a point near k = (0.43, 0, 0), or a flat stretch of the band, lies within 0.05 eV of their edge, and the model leaves that out.", "Each band within 0.12 eV of an edge is calculated out to 0.4 Å⁻¹ from it, and interpolated smoothly between the calculated directions. The conductivity mass is from the carriers' mean squared speed in those bands, by Boltzmann's weights. Their kT is set to two fifths of the phonons' energy, so that a parabolic band's current would be carried at that energy.", "For the coupling and the range of masses, a band is taken as a parabola in each direction, which understates α and the polaron's mass where it flattens further out. Where it doesn't reach the phonons' energy, the parabola is fitted where it comes nearest to that, and is rough. In the coupling, a split-off band counts by its Boltzmann factor at 300 K, or is left out if it's over 0.04 eV away and flat in some direction. A polaron's mass is the conductivity mass times the factor that Feynman's whole solution gives for the ellipsoid that best fits its band."]}, "run_times": {"this_property": ["r²SCAN+rVV10 finite-difference Γ-point phonons with their ground state (20 atoms, 20 k-points): 83 s on 16 vCPUs (AMD EPYC).", "r²SCAN DFPT permittivity and Born charges with their ground state (20 atoms, 20 k-points, further k-points of its own for the field's response): 24 s on 16 vCPUs (AMD EPYC).", "r²SCAN+rVV10 single point with band energies, 2 runs (20 atoms, 20 k-points): 16 s (bands at 56 k-points) and 19 s (bands at 99 k-points) on 16 vCPUs (AMD EPYC).", "r²SCAN+rVV10 single point with band energies, 2 runs (20 atoms, 20 k-points): 15 s (bands at 1 k-point) and 16 s (bands at 7 k-points) on 4 vCPUs (AMD EPYC).", "Together these used 40 vCPU-minutes."]}}